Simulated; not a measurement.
{"formula": "Ni4Pd5Ag", "space_group": "P4/mmm", "property": "magnetic moments under pressure", "method": {"name": "r²SCAN, from cells of slightly less and more volume with the shape and atoms relaxed, at 0 K", "program": "dft", "known_error": "In our tests of r²SCAN on three strongly magnetic metals, the net moment's fall with pressure was within 12% of the measured one in two of them, but three times too small in YFe₂, and in 29 crystals whose d ln m/d ln V was 1 or more, another meta-GGA found no magnetic order in half, and typically differed by a factor of two in the rest."}, "notes": ["The remaining notes are on the crystal's structure and ground state.", "r²SCAN can give a metal moments that are too large, or that the real one lacks, and can choose the wrong order."], "caution": "Some of these results are doubtful; see the notes after them.", "structure": {"cell": {"a": 2.73, "c": 18.162}, "sites": [["Ni", "2g", 0, 0, 0.0959], ["Ni", "2g", 0, 0, 0.2886], ["Pd", "1c", 0.5, 0.5, 0], ["Pd", "2h", 0.5, 0.5, 0.1927], ["Pd", "2h", 0.5, 0.5, 0.3829], ["Ag", "1b", 0, 0, 0.5]], "relaxed_in": "r²SCAN", "starting_structure": "a calculated one from the Alexandria database"}, "values": {"log_moment_slope_with_log_volume": 0.53, "hydrostatic_bulk_modulus_GPa": 176}, "ground_state": {"method": "r²SCAN", "program": "dft", "energy_above_hull_meV_per_atom": 48, "magnetic_order": "ferromagnetic", "kind_of_order_is_decided_in_this_method": false}, "notes_on_the_results": {"notes": ["With 2% less and more volume (steps of 0.02 in ln V), and the shape and atoms relaxed, in the same magnetic order, the pressure changes by +3.71 and −3.32 GPa, which is a bulk modulus of 176 GPa. Each 1% of volume changes a by 0.33% and c by 0.34%.", "The integral of the spin density's size, which is 0.59 μB per atom, changes by −1.10% when squeezed and by +1.02% when stretched, so d ln m/d ln V is 0.53. The net moment changes by −0.047 and +0.042 μB per formula unit.", "Its elastic constants didn't settle whether the structure is mechanically stable, and these results are for it with its symmetry kept.", "The remaining notes are on the crystal's structure and ground state.", "The magnetic order is undecided, since the lowest states are too close to rank with confidence."]}, "run_times": {"this_property": ["r²SCAN relaxation in a fixed cell, 7 runs (10 atoms, 676 k-points, spin-polarised): from 21 s (1 step) to 55 s (3 steps) on 16 vCPUs, summing to 4.8 min."]}}